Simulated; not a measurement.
{"material": "amorphous Hf₄₂Si₂₄Zr₂₃Al₁₁ oxide", "nominal_atomic_percent": {"Al": 3.74, "Hf": 14.26, "O": 66.04, "Si": 8.15, "Zr": 7.81}, "how_its_cells_were_made": "The learned potential PET-MAD-S 1.6 cooled 6 melts of about 101 atoms (starting temperature 4100 to 4400 K) at 90 to 97 K/ps, with its pressure corrected to DFT's, to 45% of their starting temperature, and then to 300 K in a few ps. VASP, in r²SCAN+rVV10 without spin, then relaxed each glass's atoms and volume at 0 K. Springs kept the hot anions from pairing. So fast a quench leaves more disorder than a real glass has, and the composition may really crystallise or unmix.", "cell": "Number 6 of 6. One cell's values scatter about the glass's.", "atoms_in_the_cell": {"Al": 4, "Hf": 14, "O": 66, "Si": 8, "Zr": 8}, "structure": {"method": "A learned potential's quench, last relaxed in r²SCAN+rVV10 by our DFT code.", "cubic_cell_side_angstrom": 10.53, "positions_angstrom": {"Al": [[6.6, 4.38, 3.2], [5.87, 5.67, 6.15], [10.15, 0.7, 6.64], [6.22, 8.0, 7.82]], "Hf": [[7.29, 0.22, 7.37], [8.14, 8.41, 10.06], [8.31, 5.81, 8.26], [3.23, 9.78, 1.62], [0.65, 10.09, 9.5], [0.66, 5.82, 6.7], [3.2, 3.89, 10.18], [3.42, 7.38, 9.66], [8.28, 1.13, 3.82], [8.8, 2.33, 9.8], [9.7, 4.53, 2.62], [0.37, 6.8, 10.41], [0.98, 6.92, 3.73], [5.78, 1.81, 1.31]], "O": [[2.32, 5.67, 10.26], [9.03, 7.97, 8.05], [4.82, 5.01, 3.15], [10.4, 7.55, 5.81], [3.47, 8.7, 3.43], [6.26, 3.68, 1.57], [5.13, 4.32, 9.91], [2.29, 6.71, 7.74], [0.13, 6.21, 1.85], [0.93, 3.36, 2.85], [8.9, 9.85, 6.11], [5.21, 10.31, 2.01], [6.84, 1.85, 10.09], [3.2, 8.7, 6.16], [4.79, 7.03, 5.37], [7.03, 9.93, 3.87], [8.22, 3.25, 3.71], [4.19, 0.47, 5.27], [5.87, 7.97, 3.07], [9.91, 3.2, 8.38], [2.46, 5.77, 2.92], [2.76, 3.27, 5.22], [10.42, 5.4, 4.34], [10.47, 5.91, 8.62], [4.97, 6.57, 0.67], [4.92, 2.38, 3.53], [9.29, 1.87, 5.62], [4.53, 7.46, 7.91], [6.77, 6.94, 9.31], [9.23, 4.96, 6.6], [6.92, 9.4, 8.81], [8.8, 6.49, 10.41], [3.02, 3.03, 1.44], [10.05, 8.76, 10.51], [1.68, 4.04, 7.27], [6.12, 9.28, 6.48], [9.73, 3.28, 0.95], [7.46, 1.19, 2.06], [9.19, 0.51, 8.34], [10.11, 0.77, 2.98], [4.29, 1.45, 10.39], [1.51, 2.8, 9.75], [1.07, 1.51, 7.39], [1.64, 8.26, 9.58], [2.2, 6.45, 5.38], [2.1, 0.57, 2.85], [2.81, 0.08, 8.46], [4.27, 9.37, 10.11], [7.77, 5.45, 2.27], [5.31, 0.79, 8.14], [4.1, 5.22, 6.65], [1.88, 0.2, 0.43], [6.66, 4.52, 7.39], [6.66, 4.69, 4.93], [7.53, 2.24, 7.64], [7.07, 6.82, 6.81], [0.63, 8.87, 3.31], [0.54, 9.57, 7.38], [6.71, 1.46, 5.32], [10.1, 0.98, 0.07], [3.65, 3.14, 8.24], [7.46, 8.99, 1.25], [4.88, 2.83, 6.29], [7.75, 4.25, 9.61], [2.86, 7.89, 1.19], [0.92, 0.22, 5.21]], "Si": [[5.13, 1.82, 5.04], [3.42, 6.96, 6.52], [6.51, 9.35, 2.44], [3.41, 3.71, 6.68], [0.81, 10.43, 3.61], [4.23, 0.26, 9.27], [0.93, 2.91, 8.22], [9.79, 8.64, 6.8]], "Zr": [[6.75, 5.43, 0.43], [4.17, 6.85, 2.51], [8.04, 3.49, 5.98], [2.53, 10.49, 6.48], [5.06, 8.98, 4.83], [3.03, 3.85, 3.32], [5.82, 2.97, 8.52], [0.9, 1.96, 1.33]]}}, "density": {"method": "The volume that VASP's r²SCAN+rVV10 gave after the learned potential's quench.", "known_error": "It was 4% from the measured density (root mean square) in 45 oxide glasses and dense films.", "g_per_cm3": 6.57}, "thermal_conductivity": {"method": "Calculated by the harmonic theory of Allen and Feldman, in r²SCAN+rVV10 without spin, by our plane-wave PAW DFT code. That relaxed the cell's atoms again at its volume, to 0.003 eV/Å, and found its force constants by perturbation theory, at 500 eV and Γ. They were interpolated to 4×4×4 wavevectors, with the long-ranged forces of the Born charges. A mode's diffusivity sums its couplings to the others by the heat flux, and we gave that sum's delta function a Gaussian's standard deviation of 1.3 meV, which is four spacings of the lower half of the modes. The modes have Bose–Einstein statistics, and the structure is frozen at every temperature. Anharmonicity, the long free paths of sound waves, any electrons' heat and a film's interfaces are left out.", "known_error": "It usually reads low, and it failed its check on films. For about 55 bulk oxide glasses at room temperature, it gave a median 0.8 of the measured value, and 0.65 to 1.1 for eight in ten. About a quarter of those were measured as diffusivities, which we multiplied by our own heat capacities. For 19 oxide and nitride films the median was 0.8 too, but that range was 0.5 to 1.6, and it predicted the changes between one laboratory's films no better than assuming none. In–Zn and In–Ga–Zn oxides read 0.45 to 0.75, and no oxide of Hf or Zr could be checked. Other temperatures are nearly unchecked, and the cold values can be much lower still, as Si₃N₄'s was at 100 K.", "at_300_k_w_per_m_k": 0.826, "along_x_y_and_z_at_300_k_w_per_m_k": [0.832, 0.804, 0.843], "by_temperature_w_per_m_k": {"100 K": 0.365, "150 K": 0.53, "200 K": 0.659, "250 K": 0.756, "300 K": 0.826, "400 K": 0.918, "500 K": 0.97, "600 K": 1.0}}, "dielectric_response": {"method": "Perturbation theory in r²SCAN+rVV10 by our DFT code, on a shifted 2×2×2 mesh, with the ions' part from the harmonic modes at Γ. One soft mode can dominate that part in a cell.", "known_error": "These weren't themselves checked against measurements. In 356 oxide cells both constants were a median 2% above those of a method in VASP, whose static constant erred by about 25% against measured oxides. That one was 1.6 to 1.8 times too high for five of nine films with much La or Zr, and only 0.4 to 0.6 of the four highest measured constants, those of Nb₂O₅, SrTa₂O₆, LaLuO₃ and a bismuth borate.", "electronic_dielectric_constant": 3.95, "static_dielectric_constant": 15.4, "mean_born_charges_e": {"Al": 3.03, "Hf": 4.9, "O": -2.26, "Si": 3.67, "Zr": 4.9}}, "run_times": ["r²SCAN+rVV10 relaxation, perturbation theory with a field and Allen–Feldman sums in our DFT code (100 atoms): 612 s on 16 vCPUs (AMD EPYC)."]}